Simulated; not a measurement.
{"formula": "SrCrAmO4", "space_group": "I4mm", "property": "relaxed structure and formation energy", "method": {"name": "r²SCAN+U (U = 1 eV on Cr)", "program": "dft", "known_error": "On oxides and halides with a U in our tests, it missed measured formation enthalpies by 0.03 eV per atom and volumes by 1% on average."}, "notes": ["DFT took every step of the relaxation. No distortion of lower symmetry was looked for, except any that an order of spins or orbitals brings, so the crystal may be unstable against one.", "The values with spin–orbit coupling rest on a further run, with no atom moved and the spins started along c. All the others leave it out. With Pa to Cm we haven't tested the coupling's effect on the formation energy against measurement, and it can differ much between functionals and between programs.", "The hull is built from a list of measured and predicted phases of these elements, in the same method. Most of those were relaxed by a learned potential and then loosely by DFT, which in a few left the potential's cell as it was.", "The energies of the metals with a U, and of O₂, F₂ and Cl₂, each have a shift that is fitted to measured formation enthalpies.", "The density takes Am's mass number as 243.", "A label such as O1 counts that element's sites, in the structure's order.", "Our list of phases has no other structure of this formula, so none was compared.", "Nearly all the compounds of Am from which the hull is built are copies of like elements' compounds, so a missing competing phase is likelier than usual.", "A partly filled 5f shell has several states in r²SCAN, and a calculation can end in one that is up to 0.1 eV per atom above the lowest, with another gap and another ranking of the magnetic orders. In our tests against measurement, r²SCAN bound trivalent americium too weakly, by about 0.8 eV for each Am atom, and tetravalent by 0.4. So it can make americium divalent where it really isn't.", "The moments on americium are the spins alone, without the orbital moment. In trivalent americium, the usual kind, the orbital moment cancels the spin, so americium may really have no moment.", "Americium has no stable isotope, so this crystal is radioactive.", "With spin–orbit coupling a gap in r²SCAN+U is usually too narrow, so it needn't be nearer the real one than the gap without.", "r²SCAN+U can choose the wrong magnetic order, or give one to a crystal that really has none."], "caution": "Some of these results are doubtful; see the notes after them.", "values": {"formation_energy_eV_per_atom": -2.947, "energy_above_hull_meV_per_atom": 0, "band_gap_eV": 0.47, "gap_is_direct": false, "least_direct_gap_eV": 0.5, "density_g_per_cm3": 8.21, "volume_Å3_per_atom": 12.91, "magnetic_order": "antiferromagnetic", "kind_of_order_is_decided_in_this_method": true, "net_moment_μB_per_formula_unit": 0.0, "formation_energy_with_spin_orbit_eV_per_atom": -2.964, "band_gap_with_spin_orbit_eV": 0.36, "dimensions_of_bonding": 3, "is_polar": true, "nearest_neighbours_Å": {"Cr–O": 1.92, "Am–O": 2.29, "Sr–O": 2.4}, "neighbours": {"Sr": "9 O (1 at 2.40, 4 at 2.65 and 4 at 2.74 Å)", "Cr": "6 O (4 at 1.92, 1 at 2.01 and 1 at 2.09 Å) [CrO₆ octahedron]", "Am": "9 O (1 at 2.29, 4 at 2.54 and 4 at 2.73 Å)", "O1": "1 Cr at 2.01 Å, 1 Sr at 2.40 Å and 4 Am at 2.73 Å", "O2": "1 Cr at 2.09 Å, 1 Am at 2.29 Å and 4 Sr at 2.74 Å", "O3": "2 Cr at 1.92 Å (174° apart), 2 Am at 2.54 Å and 2 Sr at 2.65 Å"}, "shortest_distances_of_other_pairs_Å": {"Sr–Cr": 3.22, "Cr–Am": 3.23, "Sr–Am": 3.48, "Sr–Sr": 3.84, "Cr–Cr": 3.84, "Am–Am": 3.84}, "lowest_mixture_of_other_formulas": [{"formula": "SrCr2O4", "space_group": "Pmmn", "share_of_atoms": 0.5, "formation_energy_eV_per_atom": -2.66, "structure_is_from": "the Materials Project"}, {"formula": "Am2O3", "space_group": "Ia-3", "share_of_atoms": 0.357, "formation_energy_eV_per_atom": -3.304}, {"formula": "SrO", "space_group": "Fm-3m", "share_of_atoms": 0.143, "formation_energy_eV_per_atom": -3.05, "structure_is_from": "the Materials Project"}], "energy_above_that_mixture_meV_per_atom": -2}, "structure": {"cell": {"a": 3.84, "c": 12.257}, "sites": [["Sr", "2a", 0, 0, 0], ["Cr", "2a", 0, 0, 0.3594], ["Am", "2a", 0, 0, 0.7163], ["O", "2a", 0, 0, 0.1955], ["O", "2a", 0, 0, 0.5297], ["O", "4b", 0, 0.5, 0.3515]], "relaxed_in": "r²SCAN+U (U = 1 eV on Cr)", "before_relaxation": {"source": "a guess, made by putting other elements into another crystal's structure, with its cell estimated from like compounds, by learned potentials and a fit to DFT's volumes", "space_group": "I4mm", "cell": {"a": 3.846, "c": 12.229}, "sites": [["Sr", "2a", 0, 0, 0], ["Cr", "2a", 0, 0, 0.3596], ["Am", "2a", 0, 0, 0.7175], ["O", "2a", 0, 0, 0.193], ["O", "2a", 0, 0, 0.5285], ["O", "4b", 0, 0.5, 0.3478]]}}, "notes_on_the_results": {"notes": ["Through its 9 O, Sr shares faces with 4 Sr, 4 Cr and 1 Am, edges with 4 Am, and corners with 4 Sr, 1 Cr and 4 Am. Through its 6 O, Cr shares faces with 4 Sr and 4 Am, and corners with 1 Sr, 4 Cr (Cr–O–Cr 174°) and 1 Am. Through its 9 O, Am shares faces with 1 Sr, 4 Cr and 4 Am, edges with 4 Sr, and corners with 4 Sr, 1 Cr and 4 Am.", "The formation energy is relative to fcc Sr (ferromagnetic in r²SCAN, unlike the real metal; the moments lower that metal by about 8 meV per Sr atom), Cr's fitted energy, distorted double hcp Am (antiferromagnetic in r²SCAN, unlike the real metal) and O₂'s fitted energy.", "The relaxed crystal is itself among the listed phases, one built by analogy with a form of SrNdCrO₄.", "In its magnetic order, a distortion strains the crystal by up to 0.3% and shifts atoms by up to 0.03 Å, which is averaged out in the structure that is given. Before that averaging, Am has 9 O at 2.29 to 2.75 Å.", "Occupations of the d shells' natural orbitals, out of 1 for each spin, with U = 1 eV on Cr: Cr, majority 0.98 × 2, 0.97, 0.31 × 2 and minority 0.25, 0.24, 0.13, 0.12, 0.11.", "The electrons with a U may settle in several states, and this is the lowest that a search found in this cell.", "Its gap is called direct or indirect in the zone of the magnetic cell, which is 4 times as large as the crystal's primitive cell and folds its bands. r²SCAN puts the filled 5f levels of americium too high and the empty ones too low, so the real gap may be much wider than r²SCAN's, as it was by 1.5 to 2 eV in our tests of three dioxides.", "Spin–orbit coupling changes the gap by at most a third, and on average narrows the direct gaps by under a third of the least one, so the bands are taken not to be inverted by it."]}, "run_times": {"relaxation_and_ground_state": ["r²SCAN+U single point, 17 runs (spin-polarised): from 14 s (7 atoms, 100 k-points) to 98 s (14 atoms, 128 k-points, light settings) on 4 vCPUs, summing to 10 min.", "r²SCAN+U single point, 13 runs (spin-polarised): from 22 s (14 atoms, 144 k-points, light settings) to 7.0 min (28 atoms, 128 k-points, light settings) on 16 vCPUs, summing to 27 min.", "r²SCAN+U search for the lowest filling of the orbitals, 2 runs (spin-polarised, light settings): 16 s (7 atoms, 32 k-points) and 2.7 min (28 atoms, 12 k-points) on 4 vCPUs.", "r²SCAN+U relaxation, 7 runs (spin-polarised): from 20 s (7 atoms, 392 k-points, 2 steps) to 19 min (28 atoms, 60 k-points, 12 steps) on 16 vCPUs, summing to 40 min.", "r²SCAN+U single point with band energies, 4 runs (28 atoms, spin-polarised): from 82 s (36 k-points, bands at 16 k-points) to 16 min (144 k-points, bands at 238 k-points) on 16 vCPUs, summing to 27 min.", "r²SCAN+U+SOC single point with band energies (28 atoms, 36 k-points, bands at 16 k-points): 18 min on 16 vCPUs (AMD EPYC).", "r²SCAN+U+SOC single point with band energies (28 atoms, 36 k-points, with a search for the band edges over many further k-points): 89 min on 32 vCPUs (Intel Xeon).", "Together these used 79 vCPU-hours."]}}